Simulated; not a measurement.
{"formula": "CaNi2O4", "space_group": "C2/m", "property": "band gap", "method": {"name": "HSE06, without phonons or spin–orbit coupling", "program": "dft", "known_error": "In our tests on 44 magnetic insulators of 3d metals, HSE06 missed the measured gap, mostly an edge of absorption, by 0.7 eV on average, and was usually too wide."}, "notes": ["The least direct gap is taken within one spin.", "HSE06's band edges were sought on its k-mesh, at points where the ground state's bands lie at or near their edges, and where its own levels pointed to a narrower gap. So a place that symmetry doesn't fix is usually taken from those bands, and is only rough.", "HSE06 can hold up moments and open a false gap in a compound that is really a metal, as many with one d electron or a mixed valence are.", "Coordinates of k are in the reciprocal axes of the conventional cell.", "The remaining notes are on the crystal's structure and ground state.", "r²SCAN+U can choose the wrong magnetic order, or give one to a crystal that really has none."], "caution": "The crystal's structure or ground state is in some doubt; see the notes after the results.", "values": {"band_gap_eV": 1.7, "gap_type": "indirect", "valence_top_at": "Γ", "conduction_bottom_at": "near k = (0.76, 0, 0.13)", "least_direct_gap_eV": 1.88, "least_direct_gap_at": "zone-boundary point k = (0, 0, 0.5)", "sizes_of_the_largest_moments_within_atomic_spheres_μB": {"Ni": 0.92, "O": 0.12}}, "structure": {"cell": {"a": 10.256, "b": 6.291, "c": 6.159, "beta": 127.67}, "sites": [["Ca", "4i", 0.3934, 0, 0.6548], ["Ni", "2a", 0, 0, 0], ["Ni", "2c", 0, 0, 0.5], ["Ni", "4e", 0.25, 0.25, 0], ["O", "4i", 0.2259, 0, 0.2151], ["O", "4i", 0.2762, 0, 0.8536], ["O", "8j", 0.0206, 0.1958, 0.7504]], "relaxed_in": "r²SCAN+U (U = 2.4 eV on Ni)", "starting_structure": "a calculated one from the Materials Project"}, "ground_state": {"method": "r²SCAN+U", "program": "dft", "energy_above_hull_meV_per_atom": 98, "band_gap_eV": 0.26, "magnetic_order": "ferromagnetic"}, "notes_on_the_results": {"notes": ["Both edges belong to the majority spin.", "The remaining notes are on the crystal's structure and ground state.", "Another structure of this formula, one from the Materials Project in space group Pnma, lies 88 meV per atom below the crystal."]}, "run_times": {"this_property": ["HSE06 single point with band energies, 2 runs (14 atoms, 48 k-points, spin-polarised): 35 s (bands at 4 k-points) and 36 s (bands at 5 k-points) on 16 vCPUs (AMD EPYC)."]}}